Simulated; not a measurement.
{"formula": "CaICl2", "space_group": "P-1", "property": "spin–orbit splittings at the band edges", "method": {"name": "r²SCAN with spin–orbit coupling", "program": "dft", "known_error": "In our tests on 11 semiconductors with no atom heavier than tellurium, r²SCAN's split-off energies were typically 5% under the measured ones (in Carrier and Wei, arXiv:cond-mat/0403409), while its gaps are usually too narrow, and its spin splittings have had only one test against measurement (Sakano et al., arXiv:1205.3005)."}, "notes": ["The bands, and so the gap, were made self-consistent with spin–orbit coupling, with no atom moved.", "The crystal has an inversion, which with time reversal keeps every level twofold, so no band's spins are split.", "Coordinates of k are in the reciprocal axes of the conventional cell.", "The remaining notes are on the crystal's structure and ground state.", "The gap of a halide in r²SCAN+rVV10 is typically 25 to 35% too narrow, by our tests.", "With spin–orbit coupling a gap in r²SCAN+rVV10 is usually too narrow, so it needn't be nearer the real one than the gap without."], "caution": "The crystal's structure or ground state is in some doubt; see the notes after the results.", "values": {"r²SCAN_gap_without_the_coupling_eV": 1.27, "r²SCAN_gap_with_the_coupling_eV": 1.16, "valence_top_at": "zone-boundary point k = (0, 0.5, 0.5)", "conduction_bottom_at": "zone-boundary point k = (0, 0.5, 0)", "valence_spin_splitting_meV": 0, "valence_spin_splitting_coefficient_α_eV_Å": 0, "conduction_spin_splitting_meV": 0, "conduction_spin_splitting_coefficient_α_eV_Å": 0}, "structure": {"cell": {"a": 4.137, "b": 6.96, "c": 9.639, "alpha": 82.93, "beta": 84.15, "gamma": 90.2}, "sites": [["Ca", "2i", 0.2494, 0.2515, -0.0068], ["I", "2i", 0.1052, 0.824, 0.4776], ["Cl", "2i", 0.2163, 0.5526, 0.151], ["Cl", "2i", 0.2875, 0.9317, 0.8571]], "relaxed_in": "r²SCAN+rVV10", "starting_structure": "a calculated one from the Alexandria database"}, "ground_state": {"method": "r²SCAN+rVV10", "program": "dft", "energy_above_hull_meV_per_atom": 85, "magnetic_order": "none"}, "notes_on_the_results": {"notes": ["Without the coupling, neither edge is a threefold level that lies clear of the other bands, so no split-off energy is given.", "The remaining notes are on the crystal's structure and ground state.", "Started from a learned potential's guess instead, DFT relaxes the crystal into another form, with space group P-1 and 32.74 Å³ per atom, which is 6 meV per atom lower, and which the energy above the hull doesn't count."]}, "run_times": {"this_property": ["r²SCAN single point, 2 runs (8 atoms): 13 s (36 k-points) and 30 s (144 k-points) on 4 vCPUs (Intel Xeon).", "r²SCAN single point with band energies (8 atoms, 36 k-points, bands at 147 k-points): 10 s on 16 vCPUs (Intel Xeon).", "r²SCAN single point with band energies (8 atoms, 36 k-points, bands at 45 k-points): 15 s on 4 vCPUs (AMD EPYC).", "r²SCAN+SOC single point with band energies (8 atoms, 36 k-points, with a search for the band edges over many further k-points): 16 s on 16 vCPUs (Intel Xeon).", "Together these used 11 vCPU-minutes."]}}